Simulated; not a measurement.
{"material": "Pm-3m TiIr₃(111) on Fm-3m ZrB₁₂(111)", "family": "joints between two conductors", "design": {"substrate": "ZrB12", "film": "TiIr3", "fit": 1}, "method": "One abrupt interface between two stoichiometric slabs in vacuum, at 0 K, with the film strained to the substrate. Indices are on the axes of each space group's standard setting. Each crystal was relaxed beforehand in r²SCAN+rVV10 in VASP. The learned potential PET-MAD ranked its faces and endings, and with D3 chose the arrangement, and but for magnetic metals and some other magnets set the film's thinning and inner displacements and each slab's far face, which DFT holds as they are. r²SCAN+rVV10 in our DFT code (PAW, 480 eV, dipole correction) relaxed up to 6 Å on each side of the interface, and the same atoms of each slab alone, for up to three pairs of endings. The values are those of the pair with the highest work of separation less the cost of its two cuts, which is the potential's less what the bare slabs gain in DFT.", "check_against_measurements": {"summary": "The works were compared with published values for 30 pairs. The 6 pairs of solid elements, whose values rest on estimated surface energies, were 0.27 J/m² off (root mean square), but the 24 of a metal on a carbide, nitride or boride, mostly measured as liquid drops and then raised by 28% (the median by which the solid metals' calculated surface energies exceed their liquids' measured surface tensions), were 1.3 J/m² too high on average, and their differences hardly beat predicting none (1.15 against 1.26 J/m²). The work functions of 41 faces, nearly all of elements, were 0.31 eV off, and 0.11 eV too low on average. Works between other compounds, and the distance, are unchecked. About a fifth of the library was added after this comparison: most of its magnets, ordered alloys and semimetals, every crystal of over 24 atoms, and those with Pr, Nd or a noble gas.", "properties": {"work of separation": {"bar": "missed, with an error in a change of 1.18 J/m², against a bar of 0.45 and 1.44 for predicting no change", "least_change_taken_as_resolved": "1.45 J/m²"}, "contact potential": {"bar": "missed, with an error in a change of 0.41 eV, against a bar of 0.30 and 0.82 for predicting no change", "least_change_taken_as_resolved": "0.45 eV"}}}, "warnings": ["Nothing tests how far the two crystals would react in time, or whether this interface could be grown. Other faces, endings or oxygen contents can give very different values."], "substrate": {"formula": "ZrB12", "space_group": "Fm-3m", "lattice_lengths_A": [7.388, 7.388, 7.388], "face": "(111)", "cells_in_the_ending": 1, "outer_planes_before_relaxing": "B₃, Zr at 0.7 Å, B₃ at 1.4 Å, B₆ at 2.8 Å", "on_the_relaxed_bare_face": "each element's outermost atom lies at a depth of 0.0 Å for B and 0.8 Å for Zr", "bare_work_function_eV": 5.36}, "film": {"formula": "TiIr3", "space_group": "Pm-3m", "lattice_lengths_A": [3.841, 3.841, 3.841], "face": "(111)", "cells_in_the_ending": 1, "outer_planes_before_relaxing": "TiIr₃, TiIr₃ at 2.2 Å", "on_the_relaxed_bare_face": "each element's outermost atom lies at a depth of 0.0 Å for Ir and 0.0 Å for Ti", "note": "The lattice lengths are the unstrained crystal's, and the bare levels the strained film's.", "bare_work_function_eV": 5.29}, "fit": "1 cell of TiIr₃(111) on 1 of ZrB₁₂(111), with [01-1] along [10-1], in 23.6 Å² and 63 atoms; the film is strained by −3.8% and −3.8% in the plane and +1.6% along its normal", "values": {"work_of_separation_J_per_m2": 6.14, "shortest_distance_across_A": 2.18, "contact_potential_eV": -0.07}, "standard_errors": {"work_of_separation_J_per_m2": 0.13, "contact_potential_eV": 0.37, "shortest_distance_across_A": 0.01}, "definitions": {"work_of_separation_J_per_m2": "The energy to part the interface into two relaxed slabs, with the film still strained.", "shortest_distance_across_A": "The shortest distance between an atom of the substrate and one of the film.", "contact_potential_eV": "The film's work function less the substrate's, on the bare faces that join.", "standard_errors": "Rough allowances for tied endings, a field in a slab, charge in r²SCAN's bands or a semimetal's gap on the k-mesh. They aren't statistical, and leave out the method's own error."}, "search": ["the learned potential PET-MAD, with D3's dispersion, relaxed 32 placings of 2 pairs of endings, and has a work of separation of 6.15 J/m² for this one", "ZrB₁₂ ends, before relaxing and in one cell of its face, in B₃, Zr at 0.7 Å, B₃ at 1.4 Å, B₆ at 2.8 Å", "TiIr₃ ends, before relaxing and in one cell of its face, in TiIr₃, TiIr₃ at 2.2 Å"], "other_endings": ["in the same DFT with ZrB₁₂ ending in B₆, B₃ at 1.4 Å, Zr at 2.1 Å, B₃ at 2.8 Å, which ranks 0.23 J/m² behind: contact potential −0.80 eV and work of separation 5.89 J/m², with a bare work function of 6.09 eV for ZrB₁₂ and Ir–B nearest across (its joined cell's furthest atom, of B, moved 0.38 Å)", "another pair of endings ties with the first, in this ranking or in the potential's alone, so its values could have come first"], "bonding": "shortest distance across 2.18 Å (Ir–B, the film's atom first); contacts within 1.17 times their covalent radii and 0.7 Å of both atoms' shortest: Ir–B 25.4 per nm² at 2.18–2.19 Å, Ti–B 12.7 per nm² at 2.69–2.70 Å", "structure": {"cell_A": [[5.224, 0.0, 0.0], [-2.612, 4.524, 0.0], [0.0, 0.0, 38.4]], "symbols": "B B B B B B B B B Zr B B B B B B B B B B B B Zr B B B B B B B B B B B B Zr B B B Ti Ir Ir Ir Ti Ir Ir Ir Ti Ir Ir Ir Ti Ir Ir Ir Ti Ir Ir Ir Ti Ir Ir Ir", "substrate_atoms": 39, "positions_from_the_learned_potential_A": [[3.26, 2.88, 7.2], [1.53, 2.79, 7.23], [4.1, 1.42, 7.24], [0.54, 4.48, 7.27], [0.62, 1.37, 6.94], [-1.14, 4.42, 6.95], [-0.85, 3.58, 8.53], [0.07, 2.0, 8.54], [0.88, 3.52, 8.66], [2.56, 1.49, 9.38], [-1.71, 4.02, 9.95], [0.01, 1.03, 9.95], [1.74, 4.02, 9.99], [3.45, -0.0, 11.42], [1.77, -0.0, 11.42], [1.73, 2.99, 11.42], [0.89, 1.54, 11.42], [-1.73, 2.99, 11.42], [-0.89, 1.54, 11.42], [4.34, 0.51, 12.86], [2.61, 3.5, 12.86], [0.89, 0.51, 12.86], [0.0, 3.02, 13.55], [3.5, 1.0, 14.23], [2.61, 2.53, 14.23], [1.73, 1.0, 14.23], [0.84, 1.51, 15.67], [-0.84, 1.51, 15.67], [-0.89, 4.49, 15.67], [-1.73, 3.04, 15.67], [0.88, 4.5, 15.67], [1.72, 3.04, 15.67], [1.73, 2.01, 17.12], [2.61, 0.49, 17.12], [3.49, 2.01, 17.12], [2.61, 4.52, 17.64], [0.88, 2.5, 18.5], [-0.0, 4.03, 18.5], [-0.88, 2.5, 18.51], [2.61, 4.52, 31.36], [-0.0, 4.5, 31.46], [-1.3, 2.26, 31.46], [1.29, 2.26, 31.46], [-0.0, 3.01, 29.29], [2.61, 3.01, 29.23], [1.31, 0.75, 29.24], [3.91, 0.75, 29.24], [2.61, 1.5, 27.0], [-0.0, 1.5, 27.0], [1.3, 3.76, 27.0], [-1.31, 3.76, 27.0], [2.61, 4.52, 24.78], [-0.0, 4.52, 24.75], [3.92, 2.26, 24.75], [1.3, 2.25, 24.75], [-0.0, 3.01, 22.5], [2.61, 3.01, 22.5], [1.31, 0.75, 22.5], [3.92, 0.75, 22.5], [2.61, 1.5, 20.28], [0.0, 1.48, 20.24], [1.32, 3.78, 20.23], [-1.32, 3.77, 20.24]], "relaxed_positions_A": [[3.26, 2.88, 7.2], [1.53, 2.79, 7.23], [4.1, 1.42, 7.24], [0.54, 4.48, 7.27], [0.62, 1.37, 6.94], [-1.14, 4.42, 6.95], [-0.85, 3.58, 8.53], [0.07, 2.0, 8.54], [0.88, 3.52, 8.66], [2.56, 1.49, 9.38], [-1.71, 4.02, 9.95], [0.01, 1.03, 9.95], [1.74, 4.02, 9.99], [3.45, 0.0, 11.42], [1.77, 0.0, 11.42], [1.73, 2.99, 11.42], [0.89, 1.54, 11.42], [-1.73, 2.99, 11.42], [-0.89, 1.54, 11.42], [4.34, 0.51, 12.86], [2.61, 3.5, 12.86], [0.89, 0.51, 12.86], [0.0, 3.02, 13.55], [3.5, 0.99, 14.22], [2.62, 2.53, 14.23], [1.73, 0.99, 14.23], [0.84, 1.51, 15.68], [-0.85, 1.51, 15.67], [-0.89, 4.49, 15.68], [-1.73, 3.04, 15.68], [0.88, 4.5, 15.67], [1.72, 3.04, 15.68], [1.72, 2.02, 17.13], [2.6, 0.5, 17.13], [3.48, 2.02, 17.13], [2.62, 4.51, 17.68], [0.86, 2.52, 18.51], [-0.01, 4.03, 18.51], [-0.88, 2.51, 18.51], [2.62, 4.52, 31.39], [0.01, 4.51, 31.49], [-1.29, 2.26, 31.49], [1.3, 2.26, 31.49], [0.0, 3.01, 29.32], [2.62, 3.01, 29.26], [1.31, 0.75, 29.26], [3.92, 0.75, 29.26], [2.62, 1.5, 27.03], [0.0, 1.5, 27.03], [1.31, 3.76, 27.03], [-1.3, 3.76, 27.03], [2.61, 4.52, 24.78], [-0.0, 4.52, 24.77], [3.91, 2.26, 24.77], [1.3, 2.26, 24.77], [-0.01, 3.02, 22.49], [2.6, 3.01, 22.51], [1.3, 0.76, 22.51], [3.91, 0.76, 22.52], [2.6, 1.52, 20.3], [-0.01, 1.5, 20.23], [1.31, 3.78, 20.23], [-1.33, 3.78, 20.23]], "largest_force_eV_per_A": 0.027}, "run_times": ["structure search with the learned potential PET-MAD and D3 (63 atoms): 188 s on 16 vCPUs (AMD EPYC).", "r²SCAN+rVV10 relaxation of a slab in our DFT code, 5 runs (24 to 63 atoms): 58 to 187 s each on 16 vCPUs (Intel Xeon).", "r²SCAN+rVV10 single point of a slab in our DFT code, 5 runs (24 to 63 atoms): 27 to 175 s each on 16 vCPUs (Intel Xeon)."]}